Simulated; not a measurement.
{"reaction": "W(PF3)6 → W(PF3)5 + PF3", "what": "Loss of PF3 from hexakis(trifluorophosphine)tungsten as a neutral molecule, in the gas", "ligands": {"PF3": "trifluorophosphine"}, "about": "Each species is calculated as one uncharged molecule in vacuum, in its lowest form found, whatever its form in a real solid, liquid or vapour. Molecules are chosen to fill series, and some have never been made.", "series": ["Loss of PF3 from M(PF3)6 as a neutral molecule, in the gas", "Loss of PF3 from W(PF3)ₙ as a neutral molecule, in the gas"], "method": {"program": "Our DFT code, in Gaussian basis sets, with all electrons and scalar relativity (X2C).", "structures": "Shapes, conformers and spins were searched with the learned potential OrbMol-v2. The lowest few of each spin were then relaxed in PBE0-D3(BJ), which also gave the harmonic vibrations. That used x2c-TZVPPall on C and H, and the energies' basis on other atoms.", "energies": "Single points on those structures, each with a search for lower electronic states, in x2c-TZVPPall (quadruple zeta from K on) with added diffuse functions, and with no counterpoise correction. Open shells are unrestricted, and so is a singlet where that lowers it. Each species has the spin that is lowest in ωB97M-V, which is the main method. ωB97M(2) is a double hybrid. Its second-order term can fail badly for a partly filled d shell, above all in the first row.", "ωB97M-V in PySCF": "A repeat in a second code, PySCF, on the same structures, in def2-TZVPPD, which has core potentials beyond Kr and otherwise no relativity.", "thermal_terms": "An ideal gas at 1 bar, of rigid rotors with PBE0-D3(BJ)'s unscaled harmonic vibrations. The entropy of modes under about 100 cm⁻¹ is damped by Grimme's formula. Only one conformer counts, so entropies and free energies of floppy molecules are rough. All the methods share these terms, and the spin–orbit shift.", "charges_and_bond_orders": "Intrinsic charges and spin populations come from our DFT code's own form of intrinsic atomic orbitals, and bond orders are Wiberg–Mayer indices in similar orbitals.", "spin_orbit_coupling": "Its shift is that of self-consistent two-component PBE0, in a triple-zeta basis with spin–orbit core potentials on heavy atoms. A light degenerate radical has its first-order lowering instead, and a free F, Cl or Br atom has its hydride's shift plus that lowering (an atom's from our DFT code's built-in PBE atom)."}, "check_against_measurements": "On 25 measured binding enthalpies of neutral ligands (mostly CO on transition metals, and amines and ethers on group 13), ωB97M-V is off by a mean of 13 kJ/mol (12%), and misses the marks that were set beforehand. Its changes between like molecules are 52% off, and 23 of the 27 clear ones have the right sign. The other methods' mean errors are PBE0-D3(BJ) 14% (a miss), r²SCAN-D4 17% (a miss), ωB97M(2) 27% (a miss), CCSD(T) 9.9% on 18. CCSD(T)'s leaves out 2 cases with a free Cu atom or opposed spins, withheld by a rule made after this check showed that such values can be far off.", "check_of_the_search": "Of 139 random reactions that were searched again, with 2.5 times the effort and other random starts, 0 of 263 species and 2 of 32 saddles came out over 4 kJ/mol lower. The largest fall in a barrier was 41 kJ/mol (13%). The reaction enthalpies moved by a mean of 0.1 kJ/mol (0.04%). That leaves out 1 whose repeat hadn't ended.", "products_less_reactants": {"enthalpy_at_298_K_kJ_per_mol": {"ωB97M-V": 208.2, "PBE0-D3(BJ)": 214.1, "r²SCAN-D4": 208.7, "ωB97M(2)": 216.9, "ωB97M-V in PySCF": 200.6}, "agreement": "The 5 values agree on its sign. They span 16 kJ/mol, or 8% of ωB97M-V's.", "its_parts_kJ_per_mol": {"ωB97M-V electronic energy": 216.0, "spin–orbit shift": -1.0, "PBE0-D3(BJ) zero-point energy": -6.6, "heating to 298 K": -0.2}, "PBE0-D3(BJ)_entropy_at_298_K_J_per_mol_K": 209, "ωB97M-V_Gibbs_energy_at_1_bar_kJ_per_mol": {"298 K": 146, "500 K": 101, "700 K": 57}, "D3(BJ)_dispersion's_part_of_PBE0's_value_kJ_per_mol": 30.7}, "the_broken_bond_in_PBE0-D3(BJ)": {"ligand": "PF3", "distances_Å": {"W–P": 2.346}, "bond_order": 0.74, "relaxed_force_constant_N_per_m": 206, "ligand's_intrinsic_charge_e": 0.13, "ligand's_Bader_charge_e": -0.12, "electronic_energy_to_part_the_unrelaxed_fragments_kJ_per_mol": 242, "their_relaxation_afterwards_kJ_per_mol": {"the rest": -19, "the ligand": -1}}, "ceilings_on_the_rate": {"method": "A rough ceiling, as no path was searched: the equilibrium constant, times the rate at which the two products would rejoin if every collision of hard spheres 5 Å across did so, and at most kT/h. A barrier to rejoining, a change of spin or the need to line up makes the real rate lower, perhaps by powers of ten. It's the forward rate alone, in the high-pressure limit, so a small molecule at a reactor's pressure can be far slower, and a surface far faster. The rates aren't checked against measurements, and an error of 10 kJ/mol changes one 8-fold at 300 °C. The methods share their entropies, whose error can be tenfold too, and isn't in the spread.", "200 °C": {"log10_of_the_rate_per_s": {"ωB97M-V": -2.2, "PBE0-D3(BJ)": -2.9, "r²SCAN-D4": -2.3, "ωB97M(2)": -3.2}, "spread_across_methods_in_powers_of_ten": 1.0, "in_ωB97M-V": {"set_by": "the products' parting", "ΔH_kJ_per_mol": 206, "log10_of_the_prefactor_of_exp(−ΔH/RT)_per_s": 20.5}}, "300 °C": {"log10_of_the_rate_per_s": {"ωB97M-V": 1.8, "PBE0-D3(BJ)": 1.3, "r²SCAN-D4": 1.8, "ωB97M(2)": 1.0}, "spread_across_methods_in_powers_of_ten": 0.8, "in_ωB97M-V": {"set_by": "the products' parting", "ΔH_kJ_per_mol": 204, "log10_of_the_prefactor_of_exp(−ΔH/RT)_per_s": 20.5}}, "400 °C": {"log10_of_the_rate_per_s": {"ωB97M-V": 4.7, "PBE0-D3(BJ)": 4.2, "r²SCAN-D4": 4.6, "ωB97M(2)": 4.0}, "spread_across_methods_in_powers_of_ten": 0.7, "in_ωB97M-V": {"set_by": "the products' parting", "ΔH_kJ_per_mol": 203, "log10_of_the_prefactor_of_exp(−ΔH/RT)_per_s": 20.4}}}, "species": [{"species": "W(PF3)6", "name": "hexakis(trifluorophosphine)tungsten", "formula": "F18P6W", "spin": "singlet", "spins_tried": ["singlet", "triplet", "quintet"], "starts_relaxed": {"by the learned potential": 28, "by DFT, until clearly higher": 3}, "in_PBE0-D3(BJ)": {"bonds_to_the_centre": [{"ligand": "PF3", "count": 6, "distances_Å": {"W–P": 2.346}, "bond_order": 0.74, "relaxed_force_constant_N_per_m": 206, "ligand's_intrinsic_charge_e": 0.13}], "angles_degrees": {"P–W–P": [87, 88, 89, 90, 94, 175, 176]}, "centre's_charge_e": {"intrinsic": -0.8, "Bader": 0.72}, "dipole_moment_D": 0.01, "highest_filled_level_eV": -7.88, "orbital_gap_eV": 6.36, "zero_point_energy_kJ_per_mol": 171.1, "entropy_at_298_K_J_per_mol_K": 777, "strongest_harmonic_infrared_bands_[cm⁻¹,km/mol]": [[501, 969], [855, 998], [874, 83], [905, 535], [918, 2677]], "atoms_Å": "W 0.000 0.000 0.000; F 1.735 -2.475 1.572; P 0.449 -2.181 0.739; F -0.578 -2.857 1.700; F 0.582 -3.351 -0.278; F 0.093 2.000 2.715; P -0.464 0.632 2.211; F -1.933 0.817 2.692; F 0.040 -0.245 3.398; F -1.916 2.775 -0.050; P -0.601 2.175 -0.639; F 0.334 3.379 -0.329; F -0.881 2.502 -2.138; F 1.329 -1.771 -2.599; P 0.559 -0.470 -2.230; F 1.480 0.539 -2.984; F -0.562 -0.572 -3.310; F -2.398 -2.074 -1.155; P -2.195 -0.709 -0.425; F -3.134 0.148 -1.329; F -3.191 -0.952 0.747; F 2.835 1.893 -0.197; P 2.254 0.554 0.342; F 3.341 -0.397 -0.250; F 2.823 0.640 1.791"}}, {"species": "W(PF3)5", "name": "pentakis(trifluorophosphine)tungsten", "formula": "F15P5W", "spin": "singlet", "spins_tried": ["singlet", "triplet", "quintet"], "starts_relaxed": {"by the learned potential": 42, "by DFT, until clearly higher": 6}, "in_PBE0-D3(BJ)": {"bonds_to_the_centre": [{"ligand": "PF3", "count": 4, "distances_Å": {"W–P": 2.34}, "bond_order": 0.78, "relaxed_force_constant_N_per_m": 200, "ligand's_intrinsic_charge_e": 0.12}, {"ligand": "PF3", "count": 1, "distances_Å": {"W–P": 2.235}, "bond_order": 1.19, "relaxed_force_constant_N_per_m": 308, "ligand's_intrinsic_charge_e": 0.12}], "angles_degrees": {"P–W–P": [89, 90, 91, 92, 178]}, "centre's_charge_e": {"intrinsic": -0.65, "Bader": 0.74}, "dipole_moment_D": 2.03, "highest_filled_level_eV": -7.56, "orbital_gap_eV": 3.88, "zero_point_energy_kJ_per_mol": 142.0, "entropy_at_298_K_J_per_mol_K": 712, "strongest_harmonic_infrared_bands_[cm⁻¹,km/mol]": [[499, 721], [849, 768], [862, 775], [897, 575], [919, 1584]], "atoms_Å": "W 0.000 0.000 0.000; F 0.218 2.661 2.111; P -0.711 1.500 1.649; F -1.996 2.351 1.439; F -1.060 0.927 3.064; F -0.104 -1.802 -2.899; P 0.705 -1.577 -1.590; F 0.793 -3.068 -1.124; F 2.111 -1.467 -2.246; F 2.692 1.568 1.401; P 2.223 0.265 0.692; F 2.787 -0.761 1.731; F 3.379 0.182 -0.347; F -2.971 -1.586 -0.045; P -2.219 -0.359 -0.661; F -3.316 0.714 -0.407; F -2.552 -0.628 -2.158; F 1.211 2.851 -1.176; P 0.206 1.682 -1.457; F -1.029 2.583 -1.803; F 0.653 1.408 -2.934"}}, {"species": "PF3", "name": "phosphorus trifluoride", "formula": "F3P", "smiles": "FP(F)F", "spin": "singlet"}], "run_times": ["search over shapes, conformers and spins, with the learned potential OrbMol-v2, 3 runs (4 to 25 atoms): 13 to 148 s each on 4 vCPUs (AMD EPYC).", "PBE0-D3(BJ) relaxations and vibrations, in our DFT code, 2 runs (21 to 25 atoms): 2,784 to 6,317 s each on 16 vCPUs (AMD EPYC).", "single points in four functionals, with PBE0's charges and bond orders, in our DFT code, 2 runs (21 to 25 atoms): 391 to 435 s each on 16 vCPUs (AMD EPYC).", "PBE0-D3(BJ) relaxations and vibrations, in our DFT code (4 atoms): 23 s on 4 vCPUs (AMD EPYC).", "single points in four functionals, with PBE0's charges and bond orders, in our DFT code (4 atoms): 13 s on 4 vCPUs (AMD EPYC).", "PBE0 single points without and with spin–orbit coupling, in our DFT code, 2 runs (21 to 25 atoms): 38 to 51 s each on 16 vCPUs (AMD EPYC).", "PBE0 single points without and with spin–orbit coupling, in our DFT code (4 atoms): 4 s on 4 vCPUs (AMD EPYC).", "PBE0-D3(BJ) single points of the two unrelaxed fragments, in our DFT code (21 atoms): 61 s on 16 vCPUs (AMD EPYC)."]}